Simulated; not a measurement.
{"formula": "Mg2Rh5GeB2", "space_group": "P4/mbm", "property": "surface energy and work function", "of": {"face": "(1 1 0)", "termination": "half a plane of Ge, with MgRh2 at 0.95 Å beneath it as cut"}, "method": {"name": "r²SCAN on a slab", "program": "dft", "known_error": "In our r²SCAN tests, work functions were 0.2 eV too low on average and up to 0.7 (37 faces of 16 crystals), and five elements' mean surface energies within 21% of measurement; compounds' are untested."}, "notes": ["The surface stress is rough: in our test on one face of a metal, it went from 0.8 to 1.9 N/m with the mesh and the thickness.", "The cut leaves half of one plane on each side, and a face that ends in a whole plane can have very different values.", "The cut breaks 20.8 Mg–Rh (2.79 Å), 20.8 Rh–Ge (2.56 Å), 10.4 Rh–Rh (2.97 Å) and 5.2 Mg–B (2.65 Å) bonds per nm², for the two new faces together.", "The slab is bare and stoichiometric. A learned potential (PET-OMat) chose its cut and starting positions, from which r²SCAN relaxed it. A reconstruction may have been missed, and no other thickness was tried."], "values": {"surface_energy_J_per_m2": 1.77, "work_function_eV": 4.54, "tensile_surface_stress_averaged_over_directions_N_per_m": 1.7, "outer_atoms_move_out_from_slab_middle_A": {"Ge": -0.22}}, "structure": {"cell": {"a": 9.331, "c": 2.909}, "sites": [["Mg", "4g", 0.1746, 0.6746, 0], ["Rh", "2c", 0, 0.5, 0.5], ["Rh", "8j", 0.0726, 0.2131, 0.5], ["Ge", "2a", 0, 0, 0], ["B", "4g", 0.375, 0.875, 0]], "relaxed_in": "r²SCAN", "starting_structure": "a measured one from the Crystallography Open Database", "slab": {"atoms": 80, "thickness_A": 13.2, "surface_cell": {"a": 5.82, "b": 13.2, "gamma": 90.0}}}, "ground_state": {"method": "r²SCAN", "program": "dft", "energy_above_hull_meV_per_atom": 0, "magnetic_order": "none"}, "notes_on_the_results": {"notes": ["Another cut of this face gives 2.05 J/m², as the mean of its two sides."]}, "run_times": {"this_property": ["The learned potential PET-OMat, first guess at the structure, which DFT may not use (20 atoms): 11 s on 4 vCPUs (AMD EPYC).", "The learned potential PET-OMat, screening and relaxations of candidate slabs, 3 runs (at most 112 atoms): from 40 s (1 face) to 3.2 min (9 faces) on 16 vCPUs (AMD EPYC), summing to 5.2 min.", "r²SCAN relaxation in a fixed cell, 6 runs (cell with vacuum): from 54 s (40 atoms, 39 k-points, 5 steps) to 2.8 min (60 atoms, 26 k-points, 5 steps) on 16 vCPUs (AMD EPYC), summing to 11 min.", "r²SCAN single point, 10 runs: from 22 s (20 atoms, 950 k-points) to 2.1 min (80 atoms, 50 k-points, cell with vacuum) on 16 vCPUs (AMD EPYC), summing to 12 min.", "Together these used 7.7 vCPU-hours.", "These runs were for 6 cuts of its faces together."]}}